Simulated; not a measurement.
{"formula": "Hf2TcRu", "space_group": "Fm-3m", "property": "Bader charges", "method": {"name": "r²SCAN, with Bader's analysis of the density", "program": "our DFT code", "known_error": "In our tests on over 100 crystals, our DFT code's and VASP's mean charges of an element differed by 0.01 e in the median, and by about 0.3 e at most, in perchlorates, where our DFT code's match a calculation with all the electrons."}, "notes": ["A Bader charge is not an oxidation state: in a salt it's usually smaller, and in an alloy it also counts how the atoms share the space.", "Our own script averages the atoms' charges, and gives any maximum of the density on a bond between two like atoms of a non-metal or metalloid to those atoms.", "Electrons between the atoms, as in an electride, count as an atom's unless the density has a maximum there.", "The values leave out spin–orbit coupling."], "values": {"mean_charges_e": {"Hf": 1.46, "Tc": -1.32, "Ru": -1.61}, "mean_basin_volumes_Å3": {"Hf": 13.1, "Tc": 20.6, "Ru": 21.1}}, "structure": {"cell": {"a": 6.473}, "sites": [["Hf", "8c", 0.25, 0.25, 0.25], ["Tc", "4a", 0, 0, 0], ["Ru", "4b", 0.5, 0.5, 0.5]], "relaxed_in": "r²SCAN", "starting_structure": "a calculated one from the Materials Project"}, "ground_state": {"method": "r²SCAN", "program": "our DFT code", "energy_above_hull_meV_per_atom": 0, "magnetic_order": "none"}, "run_times": {"this_property": ["Our DFT code, r²SCAN single point with Bader charges (4 atoms, 15×15×15 k-mesh): 16 s on 4 vCPUs (Intel Xeon)."]}}